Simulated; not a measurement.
{"formula": "FeGe2O4", "space_group": "P4_122", "property": "magnetic ground state among collinear orders", "method": {"name": "r²SCAN+U (U = 2.5 eV on Fe)", "program": "dft", "known_error": "On oxides and halides with a U in our tests, it told rightly whether a magnet has a net moment or is an antiferromagnet in 158 of 184, missed measured ordered moments by 0.3 μB on average, and gave an order to 10 of 11 that really have none. Its competing phases and elements may have used any of our builds. Put on one zero, their energies agreed within 0.13 meV per atom in nine of ten, but about one magnetic run in fifty ended in another state."}, "notes": ["The moments are spins alone, and a site's is that within a sphere whose radius is about 0.4 of its atom's shortest bond.", "A label such as O1 counts that element's sites, in the structure's order.", "In our tests on oxides, the gap in r²SCAN with a U missed measured ones by 0.5 eV on average, and was about as often too wide as too narrow."], "caution": "Some of these results are doubtful; see the notes after them.", "structure": {"cell": {"a": 6.386, "c": 8.177}, "sites": [["Fe", "4a", 0, 0.2535, 0], ["Ge", "4b", 0.5, 0.2638, 0], ["Ge", "4c", 0.2505, 0.2505, 0.375], ["O", "8d", 0.072, 0.2868, 0.7579], ["O", "8d", 0.29, 0.4882, 0.9878]], "relaxed_in": "r²SCAN+U (U = 2.5 eV on Fe)", "starting_structure": "a calculated one from the Open Quantum Materials Database"}, "values": {"magnetic_order": "ferromagnetic", "kind_of_order_is_decided_in_this_method": false, "net_moment_μB_per_formula_unit": 4.0, "magnetisation_T": 0.56, "site_moments_μB": {"Fe": 3.42, "O1": 0.07}, "list_of_orders": [{"order": "spins opposed in none of the Fe–Fe pairs at 3.07 Å and all at 5.16 Å", "energy_meV_per_magnetic_atom": -0.7}, {"order": "spins opposed in none of the Fe–Fe pairs at 3.07 Å and half at 5.16 Å", "energy_meV_per_magnetic_atom": -0.4}, {"order": "parallel spins", "energy_meV_per_magnetic_atom": 0}, {"order": "spins opposed in 1/4 of the Fe–Fe pairs at 3.07 Å and half at 5.16 Å", "energy_meV_per_magnetic_atom": 1.1}, {"order": "spins opposed in all of the Fe–Fe pairs at 3.07 Å and all at 5.16 Å", "energy_meV_per_magnetic_atom": 4.4}]}, "ground_state": {"method": "r²SCAN+U", "program": "dft", "energy_above_hull_meV_per_atom": 238}, "notes_on_the_results": {"notes": ["By their coarse meshes of k-points, the list's energies can be several meV off.", "The magnetic order is undecided, since the lowest states are too close to rank with confidence. One of them has opposed spins and no net moment, and the values are for another.", "No state is clearly lower than this one, of those found from ten collinear starts. The list's distances and energies, per Fe, are from rougher runs with fewer k-points, on the structure relaxed from parallel spins. With the full k-points, and relaxed only where that promised a gain, the best other state lies 0.7 meV per Fe lower. That is so slight that parallel spins are shown by convention. The gap depends on the order: in r²SCAN+U and on the same k-points, another state, with opposed spins and no net moment, has a gap that is 0.15 eV wider. The list leaves out further states, from +1.6 up.", "The electrons with a U may settle in several states, and this is the lowest that a search found in this cell."]}}